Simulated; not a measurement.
{"formula": "BiBS3O12", "space_group": "C2/c", "property": "effective masses", "method": {"name": "r²SCAN without spin–orbit coupling or phonons, as the bare bands' conductivity masses, averaged over each edge's carriers at 300 K", "program": "The DFT code and BoltzTraP2 26.3.1"}, "notes": ["A carrier's mass is the harmonic mean over directions.", "The distance to the next band is the least at one k-point, among the states within 0.1 eV of the edge.", "A density-of-states mass gives the effective density of states at 300 K, and can lie under the conductivity mass where a band isn't parabolic.", "Spin–orbit coupling on its heavy atoms can change the masses markedly.", "Coordinates of k are in the reciprocal axes of the conventional cell.", "The remaining notes are on the crystal's structure and ground state.", "With spin–orbit coupling a gap in r²SCAN is usually too narrow, so it needn't be nearer the real one than the gap without."], "caution": "Some of these results are doubtful; see the notes after them.", "values": {"electron_mass_mₑ": 5.0, "electron_masses_by_direction_mₑ": {"at 3° from c": 2.2, "at 3° from the normal to the bc plane": 9.1, "along b": 40}, "electron_density_of_states_mass_mₑ": 7.1, "effective_density_of_conduction_states_at_300_K_per_cm3": 4.7e+20, "conduction_bottom_at": "zone-boundary point k = (0.5, 0.5, 0)", "distance_to_the_next_conduction_band_eV": 0.0, "hole_mass_mₑ": 27, "hole_masses_by_direction_mₑ": {"along b": 19, "normal to the ab plane": 30, "along a": 44}, "hole_density_of_states_mass_mₑ": 14, "effective_density_of_valence_states_at_300_K_per_cm3": 1.4e+21, "valence_top_at": "zone-boundary point k = (0.5, 0.5, 0)", "distance_to_the_next_valence_band_eV": 0.0}, "structure": {"cell": {"a": 13.614, "b": 11.55, "c": 11.179, "beta": 93.21}, "sites": [["Bi", "8f", 0.1842, 0.0541, 0.1556], ["B", "8f", 0.0001, 0.3313, 0.5311], ["S", "8f", 0.0735, 0.1498, 0.422], ["S", "8f", 0.1266, 0.4854, 0.0778], ["S", "8f", 0.1387, 0.2008, 0.8594], ["O", "8f", 0.025, 0.1325, 0.1337], ["O", "8f", 0.037, 0.2534, 0.88], ["O", "8f", 0.041, 0.4323, 0.5977], ["O", "8f", 0.0776, 0.3672, 0.0599], ["O", "8f", 0.0786, 0.275, 0.4692], ["O", "8f", 0.0936, 0.0721, 0.5223], ["O", "8f", 0.117, 0.1079, 0.7746], ["O", "8f", 0.1506, 0.1468, 0.3367], ["O", "8f", 0.176, 0.4816, 0.4721], ["O", "8f", 0.1842, 0.4765, 0.1887], ["O", "8f", 0.1819, 0.1602, 0.9744], ["O", "8f", 0.1987, 0.2918, 0.8093]], "relaxed_in": "r²SCAN", "starting_structure": "a calculated one from the Open Quantum Materials Database"}, "ground_state": {"method": "r²SCAN", "program": "dft", "energy_above_hull_meV_per_atom": 0, "magnetic_order": "none"}, "notes_on_the_results": {"notes": ["The remaining notes are on the crystal's structure and ground state.", "The ground state's band edges weren't searched for again with spin–orbit coupling, so its gap with that may be too wide.", "Without spin–orbit coupling, a wide gap in r²SCAN of an oxide of Bi is typically within about 10% of the measured edge of absorption."], "on_the_method": {"known_error": "We have no test on bands as narrow as its electrons' and holes', whose masses depend strongly on the functional, and whose real carriers often hop as small polarons."}}, "run_times": {"this_property": ["r²SCAN single point with band energies, 5 runs (68 atoms, 16 k-points): from 23 s (bands at 21 k-points) to 5.5 min (bands at 320 k-points) on 16 vCPUs (AMD EPYC), summing to 12 min.", "BoltzTraP2, band interpolation and Boltzmann transport (68 atoms, 19 bands, 226 irreducible k-points): 4 s on 4 vCPUs (Intel Xeon).", "Together these used 3.3 vCPU-hours."]}}